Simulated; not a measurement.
{"formula": "Sc3P2Se", "space_group": "P-3m1", "property": "relaxed structure and formation energy", "method": {"name": "r²SCAN", "program": "dft", "known_error": "On compounds other than oxides and halides in our tests, it missed measured formation enthalpies by 0.06 eV per atom and volumes by 1.6% on average. Its competing phases and elements may have used any of our builds. Put on one zero, their energies agreed within 0.13 meV per atom in nine of ten, but about one magnetic run in fifty ended in another state."}, "notes": ["A learned potential took the relaxation's first steps, and DFT finished it. No distortion of lower symmetry was looked for, except any that an order of spins or orbitals brings, so the crystal may be unstable against one.", "The hull is built from a list of measured and predicted phases of these elements, in the same method. Most of those were relaxed by a learned potential and then loosely by DFT, which in a few left the potential's cell as it was.", "In our tests the cohesive energies of 22 transition metals missed by 0.4 eV per atom on average, and a compound carries its elements' errors in proportion.", "The states at the Fermi level are averaged over about 0.1 eV.", "A label such as Sc1 counts that element's sites, in the structure's order.", "The formation energy is relative to hcp Sc (ferromagnetic in r²SCAN, unlike the real metal; the moments lower that metal by about 40 meV per Sc atom), black P (measured enthalpies usually start from red P or else from white P, which lies higher) and trigonal Se."], "caution": "Some of these results are doubtful; see the notes after them.", "structure": {"cell": {"a": 3.785, "c": 9.351}, "sites": [["Sc", "1a", 0, 0, 0], ["Sc", "2d", "1/3", "2/3", 0.3127], ["P", "2d", "1/3", "2/3", 0.8364], ["Se", "1b", 0, 0, 0.5]], "relaxed_in": "r²SCAN", "before_relaxation": {"source": "a calculated one from the Open Quantum Materials Database", "space_group": "P-3m1", "cell": {"a": 3.785, "c": 9.347}, "sites": [["Sc", "1a", 0, 0, 0], ["Sc", "2d", "1/3", "2/3", 0.3119], ["P", "2d", "1/3", "2/3", 0.837], ["Se", "1b", 0, 0, 0.5]]}}, "values": {"formation_energy_eV_per_atom": -1.815, "energy_above_hull_meV_per_atom": 9, "cohesive_energy_eV_per_atom": 5.38, "band_gap_eV": 0.0, "states_at_fermi_level_per_eV_per_atom": 0.24, "unenhanced_sommerfeld_coefficient_mJ_per_K2_per_mol_of_atoms": 0.57, "density_g_per_cm3": 3.95, "volume_Å3_per_atom": 19.33, "magnetic_order": "none", "dimensions_of_bonding": 3, "is_polar": false, "nearest_neighbours_Å": {"Sc–P": 2.59, "Sc–Se": 2.8}, "neighbours": {"Sc1": "6 P at 2.67 Å and 6 Sc at 3.65 Å [ScP₆ octahedron]", "Sc2": "3 P at 2.59 Å, 3 Se at 2.80 Å and 3 Sc at 3.65 Å [ScP₃Se₃ octahedron, angles 85 to 94°]", "P": "6 Sc (3 at 2.59 and 3 at 2.67 Å)", "Se": "6 Sc at 2.80 Å"}, "lowest_mixture_of_other_formulas": [{"formula": "Sc6P5Se", "space_group": "C2/m", "share_of_atoms": 0.5, "formation_energy_eV_per_atom": -1.769, "structure_is_from": "Alexandria"}, {"formula": "Sc2PSe", "space_group": "P6_3/mmc", "share_of_atoms": 0.5, "formation_energy_eV_per_atom": -1.861, "structure_is_by_analogy": true}], "energy_above_that_mixture_meV_per_atom": 0}, "notes_on_the_results": {"notes": ["Through its 6 P, Sc1 shares edges with 12 Sc, and corners with 6 Sc (Sc–P–Sc 178°). Through its 3 P and 3 Se, Sc2 shares edges with 12 Sc, and corners with 6 Sc (Sc–P/Se–Sc 178 to 180°).", "The crystal lies 9 meV per atom above another structure of this formula, one built by analogy with a form of Sc₃P₂Te, in space group P6_3/mmc. That structure has a formation energy of −1.825 eV per atom and 19.4 Å³ per atom, and is listed with 12 atoms in its primitive cell. On its own mesh of k-points, that structure's gap is zero in r²SCAN.", "The relaxed crystal is itself among the listed phases, one from OQMD.", "No lower state came from starting with parallel spins."]}, "run_times": {"relaxation_and_ground_state": ["The learned potential PET-MAD, first guess at the structure, which DFT may not use (6 atoms): 12 s on 4 vCPUs (AMD EPYC).", "r²SCAN single point, 5 runs (6 atoms): from 4 s (243 k-points, spin-polarised, light settings) to 7 s (882 k-points) on 4 vCPUs, summing to 26 s.", "r²SCAN relaxation (6 atoms, 400 k-points, 4 steps): 7 s on 4 vCPUs (Intel Xeon 6975P-C).", "r²SCAN single point with band energies (6 atoms, 540 k-points, bands at 235 k-points): 29 s on 4 vCPUs (Intel Xeon).", "Together these used 4.9 vCPU-minutes."]}}